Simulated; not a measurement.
{"formula": "Mo3Al8", "space_group": "C2/m", "property": "core-level binding energy in X-ray photoemission", "of": {"line": "Mo 3d5/2"}, "method": {"name": "HSE06 without the valence electrons' spin–orbit coupling, with a core electron taken out of one atom in a supercell of 55 atoms, and the valence electrons relaxed (ΔSCF)", "program": "The DFT code for the core holes in HSE06, with its own PAW data, and the DFT code for the rest", "known_error": "In our tests without moments, this calculation in HSE06 put 15 measured lines of elements past Ti too low by 0.4 to 2.8 eV, so only differences between one element's crystals should be set against measurements. None of those tests took the electron out of a crystal that is treated as having no gap, as is done here."}, "notes": ["The sites of Mo are numbered as the structure lists them, and a value without a site is the mean over its atoms.", "The energies are the calculation's own, with no measured line to set their scale. In the supercell, the DFT code's search for a lower state of the electrons was off. Satellites, vibrations and surfaces are left out."], "caution": "The crystal's structure or ground state is in some doubt; see the notes after the results.", "values": {"binding_energy_from_the_fermi_level_eV": 226.03, "binding_energy_from_the_fermi_level_by_site_eV": {"Mo1": 226.36, "Mo2": 225.87}, "counted_from": "the Fermi level"}, "structure": {"cell": {"a": 9.174, "b": 3.632, "c": 10.027, "beta": 100.9}, "sites": [["Mo", "2a", 0, 0, 0], ["Mo", "4i", 0.0947, 0, 0.6595], ["Al", "4i", 0.1865, 0, 0.2777], ["Al", "4i", 0.2723, 0, 0.9098], ["Al", "4i", 0.3681, 0, 0.5418], ["Al", "4i", 0.4604, 0, 0.1795]], "relaxed_in": "r²SCAN", "starting_structure": "a calculated one from the Materials Project"}, "ground_state": {"method": "r²SCAN", "program": "dft", "energy_above_hull_meV_per_atom": 0, "magnetic_order": "none"}, "notes_on_the_results": {"notes": ["The same calculation in plain r²SCAN gives a mean of 227.72 eV. Part of that difference is the core's own, and alike in all of the element's crystals.", "In rigid bands the hole's electron would lie 0.47 eV above the Fermi level on average, so it was taken out of the supercell. The charged supercell's potential is aligned by the far atoms, with no other correction for its images. The crystal may not screen that charge fully, which would leave the energy a little too low. We haven't tested the supercell's size in HSE06. In HSE06 its levels on this calculation's k-points leave a gap of 0.2 eV. The Fermi level's place within it is set by the smearing, so an energy that is counted from it is uncertain by up to that much.", "With the hole, the DFT code held the valence electrons' net moment at zero.", "The remaining notes are on the crystal's structure and ground state.", "The ground state's bands, in r²SCAN, touch or overlap only slightly, and that functional can close a real gap."]}, "run_times": {"this_property": ["HSE06 single point (11 atoms, 180 k-points): 33 s on 16 vCPUs (AMD EPYC).", "r²SCAN single point (11 atoms, 180 k-points): 6 s on 4 vCPUs (AMD EPYC).", "HSE06 ΔSCF core-level binding energy from a ground state and a spin-polarised core-hole run, 2 runs (55 atoms, 36 k-points): 6.3 to 12 min each on 16 vCPUs (Intel Xeon).", "r²SCAN ΔSCF core-level binding energy from a ground state and a spin-polarised core-hole run, 2 runs (55 atoms, 36 k-points): 2.4 to 4.3 min each on 16 vCPUs (Intel Xeon).", "Together these used 6.8 vCPU-hours."]}}